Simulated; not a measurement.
{"formula": "TiNi3", "space_group": "P6_3/mmc", "property": "the elastic constants, and the bulk, shear and Young's moduli", "method": {"name": "small strains, starting from the crystal as relaxed in PBE", "program": "our DFT code", "run_in": "PBE", "as_run": ["Our DFT code strained the relaxed crystal, in PBE."], "in_general": "The cell is strained slightly along each independent direction, its atoms are relaxed, and the elastic constants are read from the stresses, in the ground state's own method and magnetic order. The moduli are Hill's means for a dense polycrystal at 0 K. They say how a perfect crystal gives at first, and nothing of when it yields or breaks. Our DFT code, VASP or ABINIT gives the forces and stresses, and our own scripts fit the constants to them. Outside our DFT code they also relax the atoms, and they correct VASP's stress for its cutoff."}, "notes": ["Our DFT code strained the relaxed crystal, in PBE."], "structure": {"cell": {"a": 5.107, "c": 8.332}, "sites": [["Ti", "2a", 0, 0, 0], ["Ti", "2c", "1/3", "2/3", 0.25], ["Ni", "6g", 0.5, 0, 0], ["Ni", "6h", 0.8282, 0.6564, 0.25]], "relaxed_in": "PBE", "starting_structure": "a measured one from the Crystallography Open Database"}, "values": {"bulk_modulus_in_GPa": 193, "shear_modulus_in_GPa": 99, "Young's_modulus_in_GPa": 253}, "notes_on_the_results": {"notes": ["Elastic constants in GPa (atoms relaxed under strains of about 2%, x along a and y in the plane of a and b): C₁₁ = 336, C₁₂ = 132, C₁₃ = 110, C₃₃ = 361, C₄₄ = 84.6.", "A polycrystal, by Hill's mean: bulk modulus 193 GPa, shear modulus 98.6 GPa, Young's modulus 253 GPa, Poisson's ratio 0.28."]}, "run_times": {"this_calculation": ["Our DFT code, PBE relaxation in a fixed cell for the elastic constants, 4 runs (16 atoms, 1,352 k-points, 3 steps): 35 s to 2.9 min each on 16 vCPUs, summing to 6.6 min."]}}